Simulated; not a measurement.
{"formula": "NaGaGe2O6", "space_group": "C2/c", "property": "relaxed structure and formation energy", "method": {"name": "r²SCAN", "program": "dft", "known_error": "On oxides and halides in our tests, it missed measured formation enthalpies by 0.07 eV per atom and volumes by 1% on average. Its competing phases and elements may have used one too. Put on one zero, their energies agreed within 0.13 meV per atom in nine of ten, but about one magnetic run in fifty ended in another state."}, "notes": ["A learned potential took the relaxation's first steps, and DFT finished it. No distortion of lower symmetry was looked for, except any that an order of spins or orbitals brings, so the crystal may be unstable against one.", "The hull is built from a list of measured and predicted phases of these elements, in the same method. Most of those were relaxed by a learned potential and then loosely by DFT, which in a few left the potential's cell as it was.", "A label such as O1 counts that element's sites, in the structure's order.", "The formation energy is relative to bcc Na, α-Ga, diamond Ge and O₂ molecules.", "Our list of phases has no other structure of this formula, so none was compared.", "The gap in r²SCAN is typically 20 to 30% too narrow, by our tests."], "values": {"formation_energy_eV_per_atom": -1.952, "energy_above_hull_meV_per_atom": 0, "cohesive_energy_eV_per_atom": 4.82, "band_gap_eV": 3.66, "gap_is_direct": false, "least_direct_gap_eV": 3.87, "density_g_per_cm3": 4.87, "volume_Å3_per_atom": 11.4, "magnetic_order": "none", "dimensions_of_bonding": 3, "is_polar": false, "nearest_neighbours_Å": {"Ge–O": 1.72, "Ga–O": 1.93, "Na–O": 2.4}, "neighbours": {"Na": "8 O at 2.40 to 2.74 Å", "Ga": "6 O (2 at 1.93, 2 at 2.01 and 2 at 2.07 Å) [GaO₆ octahedron, angles 77 to 106°]", "Ge": "4 O at 1.72 to 1.77 Å [GeO₄ tetrahedron, angles 102 to 117°]", "O1": "1 Ge at 1.76 Å, 2 Ga at 2.01 and 2.07 Å and 1 Na at 2.40 Å", "O2": "2 Ge at 1.75 and 1.77 Å (132° apart) and 2 Na at 2.44 and 2.74 Å", "O3": "1 Ge at 1.72 Å, 1 Ga at 1.93 Å (Ge–O–Ga 140°) and 1 Na at 2.51 Å"}, "shortest_distances_of_other_pairs_Å": {"Na–Ge": 3.13, "Ga–Ga": 3.19, "Ge–Ge": 3.22, "Ga–Ge": 3.24, "Na–Ga": 3.31}, "lowest_mixture_of_other_formulas": [{"formula": "Na4Ge9O20", "space_group": "I4_1/a", "share_of_atoms": 0.66, "formation_energy_eV_per_atom": -1.894, "structure_is_from": "the Materials Project"}, {"formula": "Ga2O3", "space_group": "C2/m", "share_of_atoms": 0.2, "formation_energy_eV_per_atom": -2.087, "structure_is_from": "the Materials Project"}, {"formula": "NaGaGeO4", "space_group": "P6_3", "share_of_atoms": 0.14, "formation_energy_eV_per_atom": -1.992, "structure_is_by_analogy": true}], "energy_above_that_mixture_meV_per_atom": -6}, "measured": ["Measured at an unlisted temperature: a = 9.928 Å, b = 8.855 Å, c = 5.468 Å and β = 107.54° (Redhammer and Tippelt, Acta Crystallographica C, 2014; COD 2019642). The relaxed volume is 0.5% smaller. In the measured cell, the relaxed fractional coordinates put every atom within 0.04 Å of its measured place.", "Measured: volume 11.46 Å³/atom (293 K, diffraction)."], "structure": {"cell": {"a": 9.92, "b": 8.81, "c": 5.465, "beta": 107.34}, "sites": [["Na", "4e", 0, 0.1959, 0.25], ["Ga", "4e", 0, 0.593, 0.25], ["Ge", "8f", 0.2116, 0.0962, 0.7734], ["O", "8f", 0.1034, 0.4188, 0.1269], ["O", "8f", 0.1374, 0.0132, 0.9946], ["O", "8f", 0.142, 0.2749, 0.692]], "relaxed_in": "r²SCAN", "before_relaxation": {"source": "a measured one from the Crystallography Open Database", "space_group": "C2/c", "cell": {"a": 9.928, "b": 8.855, "c": 5.468, "beta": 107.54}, "sites": [["Na", "4e", 0, 0.1984, 0.25], ["Ga", "4e", 0, 0.5933, 0.25], ["Ge", "8f", 0.2113, 0.0956, 0.7742], ["O", "8f", 0.1039, 0.4202, 0.1262], ["O", "8f", 0.1383, 0.0098, 0.9924], ["O", "8f", 0.142, 0.2737, 0.6975]]}}, "notes_on_the_results": {"notes": ["Through its 8 O, Na shares edges with 2 Na, 3 Ga and 4 Ge, and corners with 4 Ge. Through its 6 O, Ga shares edges with 3 Na and 2 Ga, and corners with 6 Ge. Through its 4 O, Ge shares edges with 2 Na, and corners with 2 Na, 3 Ga and 2 Ge (Ge–O–Ge 132°).", "The relaxed crystal is itself among the listed phases, one from the Materials Project, and the Materials Project or the COD lists a sample in its space group.", "No moments survive from a start with parallel spins.", "The band gap is indirect, from the zone-boundary point k = (1, 0, 0) to Γ. The least direct gap lies at Γ. Here k is in the reciprocal axes of the conventional cell."]}, "run_times": {"relaxation_and_ground_state": ["r²SCAN single point, 2 runs (20 atoms): 19 s (45 k-points, spin-polarised) and 36 s (168 k-points) on 4 vCPUs (Intel Xeon).", "r²SCAN relaxation (20 atoms, 45 k-points, 4 steps): 26 s on 4 vCPUs (Intel Xeon).", "r²SCAN single point with band energies (20 atoms, 45 k-points, bands at 105 k-points): 43 s on 4 vCPUs (Intel Xeon).", "r²SCAN single point with band energies (20 atoms, 45 k-points, bands at 10 k-points): 5 s on 16 vCPUs (Intel Xeon).", "Together these used 9.6 vCPU-minutes."]}}